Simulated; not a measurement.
{"formula": "Cs2FeGaS4", "space_group": "C2", "property": "relaxed structure and formation energy", "method": {"name": "r²SCAN+rVV10", "program": "dft"}, "notes": ["A learned potential took the relaxation's first steps, and DFT finished it. No distortion of lower symmetry was looked for, except any that an order of spins or orbitals brings, so the crystal may be unstable against one.", "The hull is built from a list of measured and predicted phases of these elements, in the same method. Most of those were relaxed by a learned potential and then loosely by DFT, which in a few left the potential's cell as it was.", "In our tests the cohesive energies of 22 transition metals missed by 0.4 eV per atom on average, and a compound carries its elements' errors in proportion.", "A label such as Cs1 counts that element's sites, in the structure's order.", "Our list of phases has no other structure of this formula, so none was compared.", "The relaxed crystal is itself among the listed phases, one from the Materials Project.", "Its gap is called direct or indirect in the zone of the magnetic cell, which is twice as large as the crystal's primitive cell and folds its bands.", "Without a U, the gap in r²SCAN+rVV10 of a compound with moments on an open d shell can be several times too narrow.", "r²SCAN+rVV10 can choose the wrong magnetic order, or give one to a crystal that really has none."], "values": {"formation_energy_eV_per_atom": -1.129, "energy_above_hull_meV_per_atom": 60, "cohesive_energy_eV_per_atom": 3.86, "band_gap_eV": 1.63, "gap_is_direct": false, "least_direct_gap_eV": 1.67, "density_g_per_cm3": 3.62, "volume_Å3_per_atom": 29.81, "magnetic_order": "antiferromagnetic", "kind_of_order_is_decided_in_this_method": true, "net_moment_μB_per_formula_unit": 0.0, "dimensions_of_bonding": 3, "is_polar": true, "nearest_neighbours_Å": {"Fe–S": 2.28, "Ga–S": 2.28, "Cs–S": 3.61}, "neighbours": {"Cs1": "8 S at 3.61 to 3.70 Å", "Cs2": "8 S (2 at 3.61, 4 at 3.63 and 2 at 3.69 Å)", "Fe": "4 S at 2.28 Å [FeS₄ tetrahedron, angles 101 to 116°]", "Ga": "4 S at 2.28 Å [GaS₄ tetrahedron, angles 101 to 116°]", "S1": "1 Fe at 2.28 Å, 1 Ga at 2.28 Å (Fe–S–Ga 79°) and 4 Cs at 3.61 to 3.69 Å", "S2": "1 Ga at 2.28 Å, 1 Fe at 2.28 Å (Ga–S–Fe 79°) and 4 Cs (1 at 3.61, 2 at 3.63 and 1 at 3.70 Å)"}, "shortest_distances_of_other_pairs_Å": {"Fe–Ga": 2.89}, "lowest_mixture_of_other_formulas": [{"formula": "CsFeS2", "space_group": "Immm", "share_of_atoms": 0.5, "formation_energy_eV_per_atom": -1.096, "structure_is_from": "the Materials Project"}, {"formula": "CsGaS2", "space_group": "C2/c", "share_of_atoms": 0.5, "formation_energy_eV_per_atom": -1.284, "structure_is_from": "OQMD"}], "energy_above_that_mixture_meV_per_atom": 60}, "structure": {"cell": {"a": 7.36, "b": 12.17, "c": 5.773, "beta": 112.72}, "sites": [["Cs", "2a", 0, 0, 0], ["Cs", "2b", 0, 0.2905, 0.5], ["Fe", "2a", 0, 0.6426, 0], ["Ga", "2b", 0, 0.6484, 0.5], ["S", "4c", 0.1843, 0.5433, 0.3452], ["S", "4c", 0.1847, 0.7475, 0.8454]], "relaxed_in": "r²SCAN+rVV10", "before_relaxation": {"source": "a calculated one from the Alexandria database", "space_group": "C2", "cell": {"a": 7.672, "b": 12.505, "c": 5.783, "beta": 111.76}, "sites": [["Cs", "2a", 0, 0, 0], ["Cs", "2b", 0, 0.2912, 0.5], ["Fe", "2a", 0, 0.6431, 0], ["Ga", "2b", 0, 0.649, 0.5], ["S", "4c", 0.1797, 0.5464, 0.3424], ["S", "4c", 0.1806, 0.7454, 0.8448]]}}, "notes_on_the_results": {"notes": ["Through its 4 S, Fe shares edges with 2 Ga. Through its 4 S, Ga shares edges with 2 Fe. That count leaves out Cs.", "The formation energy is relative to bcc Cs, ferromagnetic bcc Fe, α-Ga and orthorhombic S₈."], "on_the_method": {"known_error": "On compounds with a large volume per atom in our tests, it missed measured formation enthalpies by 0.06 eV per atom and volumes by 1.7% on average. Its competing phases and elements may have used any of our builds. Put on one zero, their energies agreed within 0.13 meV per atom in nine of ten, but about one magnetic run in fifty ended in another state."}}, "run_times": {"relaxation_and_ground_state": ["The learned potential PET-OMat, first guess at the structure, which DFT may not use (8 atoms): 7 s on 4 vCPUs (Intel Xeon).", "r²SCAN+rVV10 single point, 8 runs: from 10 s (8 atoms, 24 k-points, light settings) to 21 s (16 atoms, 12 k-points, spin-polarised, light settings) on 4 vCPUs (Intel Xeon), summing to 2.4 min.", "r²SCAN+rVV10 single point, 4 runs (spin-polarised): from 4 s (16 atoms, 18 k-points, light settings) to 27 s (16 atoms, 80 k-points) on 16 vCPUs, summing to 57 s.", "r²SCAN+rVV10 relaxation, 2 runs (spin-polarised): 7 s (16 atoms, 24 k-points, 4 steps) and 12 s (8 atoms, 36 k-points, 6 steps) on 16 vCPUs.", "r²SCAN+rVV10 single point with band energies, 2 runs (16 atoms, 80 k-points, spin-polarised): 64 s (bands at 44 k-points) and 71 s (bands at 68 k-points) on 16 vCPUs (Intel Xeon).", "Together these used 66 vCPU-minutes."]}}